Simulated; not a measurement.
{"formula": "Bi2MnTe4", "space_group": "R-3m", "property": "the electronic and static permittivities, Born charges and optical vibrations at Γ", "method": {"name": "the dielectric response, starting from the crystal as relaxed in r²SCAN+D4", "program": "our DFT code", "in_general": "Perturbation theory gives the electronic permittivity and, except in most magnets, the Born charges. Where it can't take the ground state's functional, another stands in. Harmonic vibrations give the ions' part. Against measurements, r²SCAN's electronic permittivity was typically 5% off (HSE06's 2%), at worst 31% high or 66% low, and the top frequency 3%. Across 120 crystals, r²SCAN's static permittivity was typically 4% off below 20, and 21% above. Our DFT code gives the electrons' response and force constants. A repeat uses VASP. Our own scripts take slopes where runs give only forces or Berry phases, impose symmetry and sum rules, find the modes, and apply Gonze and Lee's formulas."}, "caution": "Some of these results are doubtful; see the notes after them.", "structure": {"cell": {"a": 4.317, "c": 41.935}, "sites": [["Bi", "6c", 0, 0, 0.4213], ["Mn", "3a", 0, 0, 0], ["Te", "6c", 0, 0, 0.1292], ["Te", "6c", 0, 0, 0.2964]], "relaxed_in": "r²SCAN+D4", "starting_structure": "a measured one from the Crystallography Open Database"}, "values": {"electronic_permittivity": null, "static_permittivity": null, "refractive_index": null, "birefringence": null, "lowest_optical_vibration_at_Γ_in_cm⁻¹": null, "highest_vibration_at_Γ_without_the_longitudinal_shift_in_cm⁻¹": null, "highest_vibration_at_Γ_with_the_longitudinal_shift_in_cm⁻¹": null}, "notes_on_the_results": {"notes": ["Our DFT code calculated the vibrations at Γ and the Born charges in r²SCAN+D4, from the forces and the Berry phases with atoms moved, for the relaxed crystal, in its magnetic order. Perturbation theory here doesn't take that functional with spin, so the electronic permittivity is PBEsol+U's, on the same structure. HSE06 gave no electronic permittivity. The response to a field didn't converge with the k-points of our usual mesh, and no finer one was run. So PBEsol stood in, with a U of 3.9 eV on Mn. In our tests PBEsol+U's value was 8 to 34% above HSE06's in seven magnets, so it doesn't compare well with another crystal's in HSE06.", "This tool's values are printed only as calculated, and are too unsure to count as results. The response to a field didn't converge with the k-points of our usual mesh, and a run on a finer one gave no result. Our DFT code puts the error of ε∞ at 1.7.", "Electronic permittivity ε∞, with the ions held: 22.49 in the plane of a and b and 17.42 along c, with a mean of 20.80. Well below the gap and above the vibrations, the mean gives a refractive index of 4.561, and the birefringence is 0.569, with the lower index for a field along c.", "Born charges in e, as means over directions: Bi +5.03 (principal values +2.65, +6.22 and +6.22), Mn +3.50 (principal values +2.81, +3.84 and +3.84), Te1 −2.76 (principal values −3.69, −3.69 and −0.89), Te2 −4.02 (principal values −4.45, −4.45 and −3.17).", "Static permittivity, with the ions free and the cell held: 67.4 in the plane of a and b and 23.0 along c, with a mean of 52.6. Of the 31.8 that the ions add to the mean, 17.1 comes from the vibration at 54 cm⁻¹ (kinetic energy 55% Te and 37% Bi) and 11.8 from that at 94 cm⁻¹ (58% Te, 26% Mn and 15% Bi). The polar vibrations' mean frequency, weighted by what each adds and taken over inverse squares, is 65 cm⁻¹.", "Optical vibrations at Γ, without the longitudinal shift, in cm⁻¹: 28 (×2), 46, 54* (×2), 68 (×2), 86*, 94* (×2), 109 (×2), 120, 127* (×2), 137*, 152, 157*. Those marked * are infrared-active. The lowest one's kinetic energy is 65% Bi and 35% Te, and the highest one's 50% Mn, 27% Te and 23% Bi. With the field that a long polar wave brings, the highest frequency in any direction is 160 cm⁻¹, and that vibration's kinetic energy is 75% Mn and 19% Te.", "For comparison, the crystal was relaxed again and calculated wholly in PBEsol, with a U of 3.9 eV on Mn, without dispersion forces. Its volume there is 3.4% smaller. That gives a mean electronic permittivity of 25.19 and a static one of 58.1, with the lowest vibration at 31 cm⁻¹."], "on_the_method": {"caveats": ["This tool's values are printed only as calculated, and are too unsure to count as results.", "Our DFT code calculated the vibrations at Γ and the Born charges in r²SCAN+D4, from the forces and the Berry phases with atoms moved, for the relaxed crystal, in its magnetic order. Perturbation theory here doesn't take that functional with spin, so the electronic permittivity is PBEsol+U's, on the same structure. HSE06 gave no electronic permittivity. The response to a field didn't converge with the k-points of our usual mesh, and no finer one was run. So PBEsol stood in, with a U of 3.9 eV on Mn. In our tests PBEsol+U's value was 8 to 34% above HSE06's in seven magnets, so it doesn't compare well with another crystal's in HSE06."]}}, "run_times": {"this_calculation": ["Our DFT code, r²SCAN+D4 finite-difference Γ-point phonons with their ground state (14 atoms, 49 k-points, spin-polarised): 3.9 min on 16 vCPUs (AMD EPYC).", "Our DFT code, r²SCAN+D4 single point with Berry-phase polarisation, 8 runs (14 atoms, 9×9×9 k-mesh, spin-polarised): 5.2 to 19 min each on 32 vCPUs, summing to 89 min.", "Our DFT code, HSE06 single point (14 atoms, 25 k-points, spin-polarised): 3.3 min on 16 vCPUs (AMD EPYC).", "Our DFT code, HSE06 DFPT permittivity and Born charges with their ground state (14 atoms, 25 k-points, spin-polarised): 51 min on 32 vCPUs (Intel Xeon).", "Our DFT code, PBEsol+U single point, 2 runs (14 atoms, spin-polarised): 26 s (49 k-points) and 41 s (100 k-points) on 4 vCPUs (Intel Xeon).", "Our DFT code, PBEsol+U single point (14 atoms, 200 k-points, spin-polarised): 11 s on 16 vCPUs (AMD EPYC).", "Our DFT code, PBEsol+U single point with band energies, 4 runs (14 atoms, 100 k-points, spin-polarised): from 22 s (bands at 27 k-points) to 40 s (bands at 58 k-points) on 16 vCPUs (Intel Xeon), summing to 2.1 min.", "Our DFT code, PBEsol+U single point with band energies (14 atoms, 100 k-points, bands at 6 k-points, spin-polarised): 22 s on 4 vCPUs (AMD EPYC).", "Our DFT code, PBEsol+U DFPT permittivity and Born charges with their ground state, 2 runs (14 atoms, spin-polarised): 12 min (100 k-points, 576-point k-mesh for the field's response in a reduced basis) and 16 min (392 k-points) on 32 vCPUs (AMD EPYC).", "Our DFT code, PBEsol+U relaxation, 2 runs (14 atoms, spin-polarised): 15 s (100 k-points, 3 steps) and 26 s (49 k-points, 9 steps) on 16 vCPUs (AMD EPYC).", "Our DFT code, PBEsol+U DFPT Γ-point phonons, permittivity and Born charges with their ground state (14 atoms, 100 k-points, spin-polarised): 43 min on 32 vCPUs (AMD EPYC).", "Together these used 116 vCPU-hours."]}}